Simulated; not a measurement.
{"defect": "In in place of Ge", "passivant": "H", "place": "3.4 Å into the Ge from interface 1, Ge(001) under GeO₂", "stack": "GeO₂ on Ge(001)", "series": ["H beside an impurity on one Ge site of Ge (at Ge74) in a stack of GeO₂ on Ge(001), by the impurity"], "model": "The clean cell has 193 atoms and is 11.4 × 11.4 Å in the plane. It repeats 18 Å of Ge and 11 Å of amorphous GeO₂, with no vacuum. In the plane the Ge has r²SCAN's lattice constant (a = 5.677 Å). The film is one small, fully bonded network of about 3.6 g/cm³, which stands in for the glass. The channel's atoms with one, two and three bonds to O number 4, 4 and 0 at interface 1, and 1, 4 and 3 at interface 2. The cell is one of 48 networks that were annealed by switching bonds under a model of springs, with six H atoms on chosen sorts of site. The learned potential PET-MAD relaxed the lowest, and r²SCAN chose among eight for a low energy, a clean gap, a small field in the channel and a usual density. The cell was aged until 47 anneals and pushes with PET-MAD proposed nothing that r²SCAN put 0.01 eV lower. r²SCAN then relaxed its atoms and its period. A real interface has many local structures, and this is only one.", "method": "Plane-wave PAW DFT in our DFT code, with waves that fade out about a cutoff of 510 eV and end at 561, the one k-point (¼, ¼, ¼) and 0.01 eV of Gaussian smearing. The meta-GGA r²SCAN and the screened hybrid HSE06 each relaxed all the atoms, at a fixed lattice. The learned potential PET-MAD, which knows no charge, relaxed 46 starts of the bare defect and 74 with the passivant, and proposed their forms. Rough neutral single points, and then the relaxed states' orbitals, suggested which charges could be stable with the Fermi level between about -0.3 and 1.1 eV on HSE06's scale below. No charge past ±4 was tried, nor past ±2 in a cell that differs from the clean one only by an O atom or an added H. r²SCAN relaxed the likeliest forms, and any that were built by rule, with the charge +1, 0 or −1 when bare and +2, +1, 0, −1 or −2 with the passivant. In each charge that the bare defect or the passivated one held, it also relaxed any new form among the lowest two that another learned potential found from those forms and 32 or more distortions. For the bare and the passivated defect that search had two rounds, whose starts and forms are counted together, repeats included. The second had more and other distortions, and handed up to twice as many forms to r²SCAN. HSE06 relaxed the lowest of them, and further starts. Each charge's lowest state was then solved again with a free spin and a search for lower electronic states. A charge counts only if it stays at the defect, and its periodic images are removed by this study's own solution of Komsa and Pasquarello's model for layered dielectrics. The single points are only of the charges that HSE06 holds. So small a cell can't show a shallow level. A layer's band edges are calculated apart, in the same functional on a k-mesh, and lined up by the potential at its inner atoms. They are the bulk material's, and lack a thin layer's confinement, though a monolayer's are those of the lone sheet. A crystal's have r²SCAN's shift from spin–orbit coupling, which nothing else has, and a glass's lie in the tails of its bands. No energy has vibrations or temperature.", "known_errors": "Against 10 measured activation energies of H₂'s reaction with dangling bonds and of the H's loss, with zero-point terms, HSE06 was 0.35 eV off on average (16% of their size). That missed our marks, but beat predicting no change between like cases. The others' mean misses were: HISS 0.36 eV (17%), r²SCAN 0.39 eV (18%). At the Si and Ge of a channel, its barriers counted from H₂ in the gas were on average 0.33 eV too low (21%), and its energies to free an H atom 0.48 eV too high (18%). Some of the measured barriers count from H₂ dissolved in the oxide, which could move that first error by 0.1 eV (6%) either way. Those are all in Si, SiGe, SiC or SiO₂, and no other material's, passivant's or step's energy was checked. r²SCAN's anharmonic X–H stretches were on average 2.6% from 12 measured ones, some of them on free surfaces. That failed our check, as it did no better between like cases than predicting no change. Against 10 measured levels of dangling bonds at Si and SiC under SiO₂, HSE06 was 0.58 eV off on average (28% of the gap). That failed our check, as it did no better between like cases than predicting no change. On Si its +1/0 levels were on average 0.31 eV too low (28%), and its 0/−1 levels 0.13 eV too high (12%). On SiC those of a C adatom over a second-layer C, which may not be the measured centre, were 2.01 eV too high (62%). Against 46 measured levels of main-group defects in bulk crystals, placed in the middle of such stacks' channels, HSE06 gave a value for 43, and was 0.13 eV off on average (7% of the gap). That missed our marks, but beat predicting no change between like cases. Against 24 measured levels of transition metals placed likewise, HSE06 was 0.18 eV off on average (13% of the gap). That passed our check. Against 9 measured levels in insulators, which are less surely assigned, HSE06 gave a value for 7, and was 0.54 eV off on average (8% of the insulator's calculated gap), mostly too low. That missed our marks, but beat predicting no change between like cases. Against 36 measured valence offsets at insulators, HSE06 was 0.73 eV off on average (36% of their size), mostly too low. That missed our marks, but beat predicting no change between like cases. HSE06's isotropic hyperfine couplings were a median of 22% from 9 measured ones. That missed our marks, but beat predicting no change between like cases. This stack's HSE06 barrier for holes from Ge into amorphous GeO₂, as a mean over its interfaces, is 0.64 eV (16%) under the median of 3 laboratories' measurements, which span 0.9 eV. A 4×4 k-mesh moved r²SCAN's formation energies of seven defects by up to 0.03 eV (about 1%) in a stack on Si that is 12 Å wide, and a Si vacancy's by 0.18 eV (about 5%) in one of 11 Å. The search for forms had one round unless the method says two, and it can miss a lower one, above all in a glass. After one round, a harder search put some charge over 0.1 eV lower in r²SCAN in 18 of 70 random defects, by 0.55 eV on average (19% of those formation energies) and up to 1.3. After two, a third round did so in 8 of 50 others, by 0.47 eV on average (23% of those formation energies) and up to 1.0. A state with fewer than two unpaired electrons had our DFT code's light search for lower electronic states, and its standard one lowered none of 180 such states. In 139 defects, VASP's r²SCAN levels on the same structures differed by 0.02 eV on average (0.8% of the first layer's HSE06 gap). In 73 cases drawn at random, a wider search from another seed found a passivated form over 0.1 eV lower in r²SCAN for 21, by up to 3.44 eV (74% of its binding energy). In 69 cases, VASP's r²SCAN binding energy on the same structures differed by 0.03 eV on average (0.5%).", "notes": ["In HSE06's charge −1 and −2 the passivant isn't bonded to In194, as it is in the rest. A level between the two sorts moves the passivant, which may have a barrier.", "The lone interstitial: In HSE06's charge +1 it brings the new bonds Ge50–H194 and Ge58–H194. In HSE06's charge −1 it brings the new bond Ge58–H194.", "Bare: None of the other charges that were tried gave HSE06 a deep level in that range. This cell can't show a shallow level.", "With the passivant: In HSE06's charge −1 and −2 the defect's rebonding has left Ge49 short of a bond, about 5 Å away and 7.8 Å into the Ge from interface 1, Ge(001) under GeO₂. A carrier on such an atom counts as staying at the defect, but the place given and the model of the images don't follow it there. ", "With the passivant: At a level outside the gap of Ge, one of the two charges would in time give its carrier to those bands. It stays at the defect here, since this thin cell's gap is wider or its own atoms hold it."], "conventions": "Edges, levels and orbitals count from each functional's own valence edge of Ge, where that layer comes nearest to the bare defect, though a lone interstitial inside that layer counts from the edge at its own place. A built-in field makes that edge vary with depth, which moves any energy that changes the charge. A binding energy is what it takes to remove the passivant, and a reaction energy is negative where passivation gives energy off. An energy at an edge or at mid-gap has the Fermi level there in Ge, and each defect in its lowest held charge. Atoms keep their numbers in the clean stack, added ones follow those, and z runs across the layers. Each near atom is at its periodic image nearest the defect, so a bond may cross the cell's edge. An IAO charge is an atom's charge in our DFT code's intrinsic atomic orbitals.", "band_edges_eV": {"HSE06": {"Ge": {"valence": 0.0, "conduction": 0.67}, "amorphous GeO₂": {"valence": -3.54, "conduction": 1.65}}, "HISS": {"Ge": {"valence": 0.0, "conduction": 0.93}, "amorphous GeO₂": {"valence": -4.04, "conduction": 2.24}}, "TASK": {"Ge": {"valence": 0.0, "conduction": 0.73}, "amorphous GeO₂": {"valence": -3.12, "conduction": 2.11}}, "r²SCAN": {"Ge": {"valence": 0.0, "conduction": 0.26}, "amorphous GeO₂": {"valence": -2.87, "conduction": 1.07}}, "G₀W₀ from HSE06, in the bulk crystal, on HSE06's scale, with no like correction to the defect's levels": {"known_error": "G₀W₀'s edges aren't shown to be better than the hybrids'.", "Ge": {"valence": -0.51, "conduction": 0.27}}}, "binding_energy_eV": {"against a free H atom": {"with both in charge −1": {"HSE06": 0.33, "HISS": 0.13, "r²SCAN": 0.53}, "at the valence edge": {"HSE06": 1.91, "HISS": 2.08, "r²SCAN": 1.83}, "at mid-gap": {"HSE06": 1.57, "HISS": 1.62, "r²SCAN": 1.7}, "at the conduction edge": {"HSE06": 1.24, "HISS": 1.16, "r²SCAN": 1.56}}, "against interstitial H, as found at one place 6.3 Å into the Ge": {"at the valence edge, where HSE06 gives that the charge +1": {"HSE06": 0.91, "r²SCAN": 0.87}, "at mid-gap, where HSE06 gives that the charge −1": {"HSE06": 0.9, "r²SCAN": 0.87}, "at the conduction edge, where HSE06 gives that the charge −1": {"HSE06": 0.24, "r²SCAN": 0.68}}}, "reaction_energy_at_mid-gap_eV": {"exchanging atoms with H₂ molecules": {"HSE06": 0.69, "HISS": 0.64, "r²SCAN": 0.64}}, "effect on the gap of Ge": {"bare, it has the charge −1 across the gap, as a fixed charge or an ionised acceptor; with the passivant, it is neutral across the gap": ["HSE06", "HISS", "TASK", "r²SCAN"]}, "lowest_held_charges_as_the_Fermi_level_rises_through_that_gap": {"bare": {"HSE06": ["−1"], "HISS": ["−1"], "TASK": ["−1"], "r²SCAN": ["−1"]}, "passivated": {"HSE06": ["0"], "HISS": ["0"], "TASK": ["0"], "r²SCAN": ["0"]}}, "charge_transition_levels_eV": {"bare": "No deep level was found.", "passivated": {"0/−1, which are never the lowest together in HSE06": {"HSE06": 1.58, "HISS": 1.95, "TASK": 1.67, "r²SCAN": 1.3}, "0/−2": {"HSE06": 0.92, "HISS": 1.19, "TASK": 0.93, "r²SCAN": 0.73}, "−1/−2, which are never the lowest together in HSE06": {"HSE06": 0.27, "HISS": 0.43, "TASK": 0.2, "r²SCAN": 0.15}}}, "agreement_of_the_functionals": {"spread_of_the_binding_energy_at_mid-gap": "0.13 eV, or 8% of HSE06's binding energy", "all_give_the_reaction_with_the_elements_one_sign": true}, "bare_at_mid-gap_in_HSE06": [{"charge": "−1", "net_spin_moment_mu_B": 0, "atoms": [{"atom": "In194", "bonds_angstrom": {"Ge82": 2.589, "Ge65": 2.599, "Ge68": 2.603, "Ge83": 2.609}, "bond_angles_degrees": [100.3, 108.2, 109.4, 111.7, 112.7, 113.7], "iao_charge": 0.02}], "new_bonds_angstrom": {"Ge65–In194": 2.6, "Ge68–In194": 2.6, "Ge82–In194": 2.59, "Ge83–In194": 2.61}, "largest_move_of_a_host_atom_angstrom": {"within 5 Å": 0.19, "beyond": 0.31}, "included_correction_for_periodic_images_eV": 0.05}], "passivated_in_HSE06": [{"charge": "0", "net_spin_moment_mu_B": 0, "atoms": [{"atom": "In194", "bonds_angstrom": {"H195": 1.96, "Ge82": 2.572, "Ge83": 2.587, "Ge65": 2.605}, "bond_angles_degrees": [81.9, 95.7, 107.1, 116.2, 119.9, 121.5], "iao_charge": 0.22}, {"atom": "H195", "bonds_angstrom": {"Ge68": 1.557, "In194": 1.96}, "bond_angles_degrees": [159.4], "iao_charge": -0.1}], "new_bonds_angstrom": {"Ge65–In194": 2.61, "Ge68–H195": 1.56, "Ge82–In194": 2.57, "Ge83–In194": 2.59, "In194–H195": 1.96}, "largest_move_of_a_host_atom_angstrom": {"within 5 Å": 0.4, "beyond": 0.35}, "included_correction_for_periodic_images_eV": 0.0, "near_atoms_angstrom": {"In194": [-0.38, 0.56, 0.71], "H195": [0.38, -0.56, -0.71], "Ge68": [1.44, -1.37, -1.52], "Ge65": [-1.56, 1.67, -1.33], "Ge83": [-1.68, -1.33, 1.89], "Ge82": [1.58, 1.76, 1.85], "Ge79": [2.66, -2.65, 0.14], "Ge61": [2.71, 0.27, -2.8], "Ge75": [-2.9, -2.61, 0.14], "Ge60": [-0.13, -2.66, -2.86], "Ge57": [-2.95, 0.23, -2.74], "Ge77": [2.75, 3.11, 0.16], "Ge93": [2.98, 0.12, 3.01], "Ge73": [-2.96, 3.07, 0.06], "Ge67": [-1.54, -3.99, -1.35], "Ge90": [0.28, 3.49, 2.99], "Ge51": [-1.55, -1.16, -4.19], "Ge89": [-3.69, -0.27, 2.77], "Ge81": [-1.48, 4.45, 1.49]}}, {"charge": "−1", "net_spin_moment_mu_B": 1, "atoms": [{"atom": "In194", "bonds_angstrom": {"Ge82": 2.6, "Ge83": 2.603, "Ge65": 2.618, "Ge68": 2.633}, "bond_angles_degrees": [99.7, 106.6, 110.4, 111.2, 113.6, 114.3], "iao_charge": 0.04}, {"atom": "H195", "bonds_angstrom": {"Ge58": 1.615}, "iao_charge": -0.12}, {"atom": "Ge49", "bonds_angstrom": {"Ge41": 2.468, "Ge59": 2.469, "Ge44": 2.47}, "bond_angles_degrees": [105.2, 106.9, 107.5], "iao_charge": -0.04, "iao_charge_in_the_clean_stack": 0.0}, {"atom": "Ge58", "bonds_angstrom": {"H195": 1.615, "Ge65": 2.43, "Ge66": 2.453, "Ge50": 2.454}, "bond_angles_degrees": [83.8, 86.2, 89.0, 118.1, 120.3, 120.4], "iao_charge": 0.02, "iao_charge_in_the_clean_stack": 0.0}], "new_bonds_angstrom": {"Ge58–H195": 1.61, "Ge65–In194": 2.62, "Ge68–In194": 2.63, "Ge82–In194": 2.6, "Ge83–In194": 2.6}, "broken_bonds_angstrom": {"Ge49–Ge58": 2.97}, "largest_move_of_a_host_atom_angstrom": {"within 5 Å": 0.64, "beyond": 0.26}, "hirshfeld_spins": {"Ge49": 0.26, "Ge59": 0.04, "Ge58": 0.04, "Ge56": 0.04}, "hyperfine_couplings_MHz": [{"atom": "Ge49", "isotope": "Ge-73", "isotropic": -113.8, "principal_values": [-142.4, -99.8, -99.3]}, {"atom": "H195", "isotope": "H-1", "isotropic": 89.4, "principal_values": [88.5, 89.3, 90.5]}, {"atom": "In194", "isotope": "In-115", "isotropic": -19.3, "principal_values": [-37.2, -36.8, 15.9]}, {"atom": "Ge58", "isotope": "Ge-73", "isotropic": -26.3, "principal_values": [-27.6, -27.1, -24.3]}], "localised_orbitals": [{"eV": 0.42, "spin": "down", "filling": 0.0, "share_on_the_near_atoms": 0.6, "largest_shares": {"Ge49": 0.21, "Ge59": 0.04, "Ge56": 0.04, "Ge58": 0.04}}], "included_correction_for_periodic_images_eV": 0.05}, {"charge": "−2", "net_spin_moment_mu_B": 0, "atoms": [{"atom": "In194", "bonds_angstrom": {"Ge65": 2.599, "Ge82": 2.602, "Ge83": 2.602, "Ge68": 2.613}, "bond_angles_degrees": [100.3, 107.0, 110.3, 110.4, 113.8, 114.1], "iao_charge": 0.03}, {"atom": "H195", "bonds_angstrom": {"Ge58": 1.634}, "iao_charge": -0.15}, {"atom": "Ge49", "bonds_angstrom": {"Ge59": 2.469, "Ge44": 2.479, "Ge41": 2.486}, "bond_angles_degrees": [100.9, 102.2, 102.4], "iao_charge": -0.14, "iao_charge_in_the_clean_stack": 0.0}, {"atom": "Ge58", "bonds_angstrom": {"H195": 1.634, "Ge65": 2.426, "Ge50": 2.43, "Ge66": 2.445}, "bond_angles_degrees": [84.8, 85.8, 88.6, 118.4, 119.9, 120.5], "iao_charge": 0.05, "iao_charge_in_the_clean_stack": 0.0}], "new_bonds_angstrom": {"Ge58–H195": 1.63, "Ge65–In194": 2.6, "Ge68–In194": 2.61, "Ge82–In194": 2.6, "Ge83–In194": 2.6}, "broken_bonds_angstrom": {"Ge49–Ge58": 2.86}, "largest_move_of_a_host_atom_angstrom": {"within 5 Å": 0.68, "beyond": 0.32}, "included_correction_for_periodic_images_eV": 0.16}], "hydrogen's_vibrations_in_r²SCAN": {"charge": "0", "harmonic_modes_of_its_H_with_all_other_atoms_held_per_cm": [371, 467, 2055], "their_zero_point_energy_eV": {"H": 0.179, "D": 0.127}}, "higher_forms_with_the_passivant": {"charge 0": {"r²SCAN": [{"eV_higher": 0.08, "net_spin_moment_mu_B": 0, "new_bonds_angstrom": {"Ge65–H195": 1.56, "Ge68–In194": 2.61, "Ge82–In194": 2.57, "Ge83–In194": 2.59, "In194–H195": 1.93}}]}, "charge −2": {"HSE06": [{"eV_higher": 0.14, "net_spin_moment_mu_B": 0, "new_bonds_angstrom": {"Ge65–In194": 2.61, "Ge68–In194": 2.62, "Ge77–H195": 1.65, "Ge82–In194": 2.6, "Ge83–In194": 2.6}}], "r²SCAN": [{"eV_higher": 0.04, "net_spin_moment_mu_B": 0, "new_bonds_angstrom": {"Ge61–H195": 1.63, "Ge65–In194": 2.62, "Ge68–In194": 2.61, "Ge82–In194": 2.61, "Ge83–In194": 2.61}, "broken_bonds_angstrom": {"Ge55–Ge61": 2.84}}, {"eV_higher": 0.12, "net_spin_moment_mu_B": 0, "new_bonds_angstrom": {"Ge65–In194": 2.62, "Ge68–In194": 2.62, "Ge77–H195": 1.64, "Ge82–In194": 2.61, "Ge83–In194": 2.61}}]}}, "charges_tried_and_not_held_with_the_passivant": {"r²SCAN": {"+2": "a hole lay in the stack's own filled states, wholly or in part", "+1": "a hole lay in the stack's own filled states, wholly or in part"}}, "run_times": ["r²SCAN relaxation in our DFT code, 30 runs (193 to 194 atoms): 119 to 2,552 s each on 16 vCPUs (AMD EPYC, AMD EPYC 9755, Intel Xeon).", "search of the defect's forms with the learned potential PET-MAD, 6 runs (193 to 194 atoms): 91 to 245 s each on 16 vCPUs (Intel Xeon).", "r²SCAN single point with a search for lower states in our DFT code, 6 runs (193 to 194 atoms): 159 to 633 s each on 16 vCPUs (AMD EPYC, Intel Xeon, Intel Xeon Platinum 8488C).", "r²SCAN rough single points on the proposed forms in our DFT code, 11 runs (193 to 194 atoms): 61 to 198 s each on 16 vCPUs (AMD EPYC, AMD EPYC 9755, Intel Xeon, Intel Xeon 6975P-C).", "r²SCAN relaxation in our DFT code, 34 runs (193 to 194 atoms): 12 to 24 s each on one H100.", "relaxations with a learned potential, and not DFT, 12 runs (193 to 194 atoms): 3 to 12 s each on one shared H100.", "r²SCAN single point with a search for lower states in our DFT code, 4 runs (193 to 194 atoms): 13 to 16 s each on one H100.", "HSE06 relaxation in our DFT code, 5 runs (193 to 194 atoms): 317 to 1,253 s each on 32 vCPUs (AMD EPYC, AMD EPYC 9755, Intel Xeon).", "HSE06 single point with a search for lower states in our DFT code (193 atoms): 48 s on one H200.", "HSE06 relaxation in our DFT code, 8 runs (193 to 194 atoms): 17 to 55 s each on one H100.", "HSE06 single point with a search for lower states in our DFT code, 7 runs (193 to 194 atoms): 42 to 52 s each on one H100.", "HISS single point with a search for lower states in our DFT code, 4 runs (193 to 194 atoms): 57 to 61 s each on one H100.", "HISS single point with a search for lower states in our DFT code (193 atoms): 60 s on one H200.", "TASK single point with a search for lower states in our DFT code, 4 runs (193 to 194 atoms): 14 to 16 s each on one H100.", "TASK single point with a search for lower states in our DFT code (193 atoms): 150 s on 16 vCPUs (AMD EPYC).", "r²SCAN displacements of hydrogen in our DFT code (194 atoms): 549 s on 16 vCPUs (AMD EPYC 9755)."]}